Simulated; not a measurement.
{"formula": "Mg3ZrCo8", "space_group": "R3m", "property": "magnetic ground state among collinear orders", "method": {"name": "r²SCAN", "program": "dft", "known_error": "On metals of V to Ni other than oxides and halides in our tests, it told rightly whether a magnet has a net moment or is an antiferromagnet in 82 of 96, made strong magnets' net moments 14% too large on average, and gave moments to 13 of 22 that have no magnetic order. Its competing phases and elements may have used any of our builds. Put on one zero, their energies agreed within 0.13 meV per atom in nine of ten, but about one magnetic run in fifty ended in another state."}, "notes": ["The moments are spins alone, and a site's is that within a sphere whose radius is about 0.4 of its atom's shortest bond.", "A label such as Mg1 counts that element's sites, in the structure's order.", "Moments that are too large can reverse the polarisation's sign, as they do in iron.", "r²SCAN puts the magnetic metals Cr, Fe and Co too low in energy beside many of their compounds, so one that has been made can seem unstable, most of all where that element is among its competing phases.", "In our tests r²SCAN made most magnetic metals' net moments too large, a few by over half. A weak moment can be several times too large, and even a large one may not be real."], "caution": "Some of these results are doubtful; see the notes after them.", "values": {"magnetic_order": "ferromagnetic", "kind_of_order_is_decided_in_this_method": true, "net_moment_μB_per_formula_unit": 11.88, "magnetisation_T": 0.86, "site_moments_μB": {"Mg1": -0.08, "Mg2": -0.11, "Mg3": -0.08, "Zr": -0.42, "Co1": 1.68, "Co2": 1.82, "Co3": 1.74, "Co4": 1.78}, "spin_polarisation_at_fermi_level_percent": -60, "list_of_orders": [{"order": "parallel spins", "energy_meV_per_magnetic_atom": 0}, {"order": "spins opposed in none of the Co2–Co4 pairs at 2.41 Å, none of the Co1–Co4 pairs at 2.41 Å, all of the Co1–Co3 pairs at 2.43 Å and none of the Co2–Co3 pairs at 2.44 Å", "energy_meV_per_magnetic_atom": 40}, {"order": "spins opposed in none of the Co2–Co4 pairs at 2.41 Å, all of the Co1–Co4 pairs at 2.41 Å, none of the Co1–Co3 pairs at 2.43 Å and none of the Co2–Co3 pairs at 2.44 Å", "energy_meV_per_magnetic_atom": 41}, {"order": "spins opposed in all of the Co2–Co4 pairs at 2.41 Å, none of the Co1–Co4 pairs at 2.41 Å, none of the Co1–Co3 pairs at 2.43 Å and none of the Co2–Co3 pairs at 2.44 Å", "energy_meV_per_magnetic_atom": 66}]}, "structure": {"cell": {"a": 4.852, "c": 23.707}, "sites": [["Mg", "3a", 0, 0, 0], ["Mg", "3a", 0, 0, 0.1227], ["Mg", "3a", 0, 0, 0.4943], ["Zr", "3a", 0, 0, 0.6216], ["Co", "3a", 0, 0, 0.3097], ["Co", "3a", 0, 0, 0.8085], ["Co", "9b", 0.167, 0.833, 0.8925], ["Co", "9b", 0.1662, 0.8338, 0.3928]], "relaxed_in": "r²SCAN", "starting_structure": "a guess, made by putting other elements into a known structure and scaling its cell"}, "ground_state": {"method": "r²SCAN", "program": "dft", "energy_above_hull_meV_per_atom": 11}, "notes_on_the_results": {"notes": ["By their coarse meshes of k-points, the list's energies can be several meV off.", "The polarisation is averaged over about 0.1 eV, and is negative since it favours the minority spin.", "The opposed moments on Zr are too small to count in the order's name, and over 0.5 μB they would make it ferrimagnetic.", "This is the lowest state found from 19 collinear starts. The list's distances and energies, per Co, are from rougher runs with fewer k-points, on the structure relaxed from parallel spins. With the two compared states relaxed and with the full k-points, the best other state of short period (spins opposed in none of the Co2–Co4 pairs at 2.41 Å, none of Co1–Co4 at 2.41 Å, all of Co1–Co3 at 2.43 Å and all of Co2–Co3 at 2.44 Å) lies 66 meV per Co higher. An order that turns over less often, as with two layers up and two down, or unevenly, as with one spin in four, lies closer to parallel spins, at +34 meV per Co with the full k-points, but isn't counted as the best other state. At least one more order whose period is longer than the shortest in its direction lies closer too, and isn't counted either. The list leaves out further states, from +52 up."]}}